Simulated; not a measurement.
{"formula": "SrLaPd4", "space_group": "F-43m", "property": "surface energy and work function", "of": {"face": "(1 0 0)", "termination": "half a plane of La, with 2 Pd at 0.98 Å beneath it as cut"}, "method": {"name": "r²SCAN on a slab", "program": "dft", "known_error": "In our r²SCAN tests, work functions were 0.2 eV too low on average and up to 0.7 (37 faces of 16 crystals), and five elements' mean surface energies within 21% of measurement; compounds' are untested."}, "notes": ["The surface stress is rough: in our test on one face of a metal, it went from 0.8 to 1.9 N/m with the mesh and the thickness.", "The cut leaves half of one plane on each side, and a face that ends in a whole plane can have very different values.", "The cut breaks 19.5 La–Pd (3.25 Å), 13.0 Pd–Pd (2.77 Å), 13.0 Sr–Pd (3.25 Å) and 6.5 Sr–La (3.39 Å) bonds per nm², for the two new faces together.", "The slab is bare and stoichiometric. A learned potential (PET-OMat) chose its cut and starting positions, from which r²SCAN relaxed it. A reconstruction may have been missed, and no other thickness was tried."], "caution": "Some of these results are doubtful; see the notes after them.", "structure": {"cell": {"a": 7.838}, "sites": [["Sr", "4a", 0, 0, 0], ["La", "4c", 0.25, 0.25, 0.25], ["Pd", "16e", 0.625, 0.625, 0.625]], "relaxed_in": "r²SCAN", "starting_structure": "a calculated one from the Alexandria database", "slab": {"atoms": 48, "thickness_A": 15.7, "surface_cell": {"a": 7.84, "b": 7.84, "gamma": 90.0}}}, "values": {"surface_energy_J_per_m2": 0.89, "work_function_eV": 2.87, "tensile_surface_stress_averaged_over_directions_N_per_m": 1.1, "outer_atoms_move_out_from_slab_middle_A": {"La": -0.55}}, "ground_state": {"method": "r²SCAN", "program": "dft", "energy_above_hull_meV_per_atom": 24, "magnetic_order": "none"}, "notes_on_the_results": {"notes": ["Relaxing moves Sr atoms by up to 1.3 Å, so the values are of a face that has rearranged, and may no longer end as it was cut."]}, "run_times": {"this_property": ["The learned potential PET-OMat, first guess at the structure, which DFT may not use (6 atoms): 7 s on 4 vCPUs (AMD EPYC).", "The learned potential PET-OMat, screening and relaxations of candidate slabs, 3 runs (at most 112 atoms): from 30 s (1 face) to 1.9 min (7 faces) on 16 vCPUs (Intel Xeon), summing to 3.1 min.", "r²SCAN relaxation in a fixed cell, 5 runs (cell with vacuum): from 27 s (18 atoms, 49 k-points, 4 steps) to 81 s (30 atoms, 35 k-points, 8 steps) on 16 vCPUs, summing to 5.1 min.", "r²SCAN single point, 7 runs: from 25 s (18 atoms, 100 k-points, cell with vacuum) to 2.7 min (12 atoms, 900 k-points) on 16 vCPUs, summing to 9.7 min.", "r²SCAN single point, 2 runs (6 atoms): 45 s (1,500 k-points) and 85 s (1,680 k-points) on 4 vCPUs (AMD EPYC).", "Together these used 4.9 vCPU-hours.", "These runs were for 5 cuts of its faces together."]}}